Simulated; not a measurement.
{"formula": "Rb2BaThSe4", "space_group": "P2/m", "property": "band gap", "method": {"name": "HSE06, without phonons or spin–orbit coupling, but for the values that name the coupling", "program": "dft", "known_error": "In our tests on 150 semiconductors to which it gave 1 to 4 eV, HSE06 missed the measured gap by 0.3 eV on average, and was up to about 1 eV too narrow in ionic ones."}, "notes": ["The change that spin–orbit coupling makes to the gap is from HSE06 made self-consistent with it.", "In our tests on 16 gaps under 4 eV, HSE06 with the coupling was 0.2 eV narrower than measured on average, and it can be 1 eV narrower in an ionic crystal."], "values": {"band_gap_eV": 2.71, "gap_type": "direct", "valence_top_at": "Γ", "conduction_bottom_at": "Γ", "least_direct_gap_eV": 2.71, "band_gap_with_spin_orbit_eV": 2.63, "least_direct_gap_with_spin_orbit_eV": 2.63}, "structure": {"cell": {"a": 7.958, "b": 4.493, "c": 8.274, "beta": 108.1}, "sites": [["Rb", "1a", 0, 0, 0], ["Rb", "1e", 0.5, 0.5, 0], ["Ba", "1f", 0, 0.5, 0.5], ["Th", "1g", 0.5, 0, 0.5], ["Se", "2m", 0.2697, 0, 0.7091], ["Se", "2n", 0.2892, 0.5, 0.2966]], "relaxed_in": "r²SCAN+rVV10", "starting_structure": "a calculated one from the Alexandria database"}, "ground_state": {"method": "r²SCAN+rVV10", "program": "dft", "energy_above_hull_meV_per_atom": 16, "band_gap_eV": 2.29, "band_gap_with_spin_orbit_eV": 2.22, "magnetic_order": "none"}, "run_times": {"this_property": ["HSE06 single point with band energies (8 atoms, 45 k-points, bands at 8 k-points): 12 s on 16 vCPUs (AMD EPYC).", "HSE06 single point (8 atoms, 18 k-points): 8 s on 16 vCPUs (Intel Xeon).", "HSE06+SOC single point (8 atoms, 18 k-points): 68 s on 16 vCPUs (Intel Xeon).", "Together these used 23 vCPU-minutes."]}}